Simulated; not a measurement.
{"formula": "TaW5Mo2", "space_group": "Pbam", "property": "optical response and colour of a metal", "method": {"name": "r²SCAN", "program": "dft", "known_error": "In our tests on 21 metals, its reflectance near 633 nm missed the measured one by 4 percentage points in the median, but by 19 to 28 in copper, TiN and AuAl₂, and in an earlier test by 38 in VN."}, "notes": ["The spectrum is that of independent particles, without local fields or spin–orbit coupling. The free electrons' damping isn't calculated, but taken as 0.1 eV. The transitions between bands are smeared by 0.1 eV, and their lifetimes, which would smooth peaks and dips, are left out.", "A reflectance is a flat surface's at normal incidence, and the colour is that of its mirror reflection in daylight. They and ε are means over polarisations. The film is free-standing and has that mean ε, and the sunlight is AM1.5G. The sphere is far smaller than the wavelength, and a value for a range is a mean over photon energy.", "The lowest plasmon is taken as the first energy at which ε₁ rises through zero with an ε₂ under 2, or under 5 if that zero is sharp. The strongest peak of energy loss can lie far higher. Over 8 eV ε₁ often grazes zero, so the plasmon can be many eV wide, and another zero could have counted. Its energy hasn't been tested against measurement."], "structure": {"cell": {"a": 6.355, "b": 12.72, "c": 3.177}, "sites": [["Ta", "2a", 0, 0, 0], ["W", "2c", 0, 0.5, 0], ["W", "4g", 0.0018, 0.2504, 0], ["W", "4h", 0.2461, 0.6264, 0.5], ["Mo", "4h", 0.2488, 0.374, 0.5]], "relaxed_in": "r²SCAN", "starting_structure": "a calculated one from the Alexandria database"}, "values": {"unscreened_plasma_energy_of_free_electrons_eV": 6.72, "least_unscreened_plasma_energy_over_polarisations_eV": 6.53, "polarisation_of_plasmon_and_onset": "none, as they are those of the mean ε", "lowest_plasmon_eV": 15.54, "interband_onset_eV": null, "reflectance_percent": {"450 nm": 53, "550 nm": 53, "633 nm": 58, "650 nm": 59}, "permittivity_at_633_nm": {"ε1": -1.8, "ε2": 23}, "interband_ε2": {"0.5 eV": 28, "0.75 eV": 23, "1 eV": 26, "1.25 eV": 31, "1.5 eV": 32, "2 eV": 22, "3 eV": 22, "5 eV": 23}, "plasmonic_quality_−ε1/ε2_at_633_nm": 0.08, "colour_CIELAB": {"L*": 78, "a*": 3, "b*": 0, "C*": 3}, "sunlight_absorbed_by_an_opaque_piece_percent": 37, "daylight_through_a_10_nm_film_percent": 20, "width_of_hyperbolic_range_eV": 0.0, "absorption_of_a_small_sphere_in_water_um2_per_um3": {"400 to 700 nm": 11, "700 to 1350 nm": 4.4}, "mean_interband_ε2_from_800_to_2500_nm": 27}, "ground_state": {"method": "r²SCAN", "program": "dft", "energy_above_hull_meV_per_atom": 6, "magnetic_order": "none"}, "notes_on_the_results": {"notes": ["The free electrons' plasma energy is 6.72 eV (6.8 along a, 6.5 along b and 6.8 along c). The mean ε₁ first rises through zero at 2.04 eV, but with an ε₂ of 22 that is too damped to count as a plasmon. The lowest zero that is sharp, or has little loss, is the plasmon at 15.54 eV.", "Up to 8 eV, the mean ε₂ of the transitions between bands has local peaks of 32 at 1.4 eV and 23 at 5.2 eV. It is already over 1 at 0.3 eV, the lowest energy that is looked at, so no onset is given. A clear window, in which it stays under 1 just above the plasmon, is looked for only where the plasmon lies under 5 eV.", "The absorption of a small sphere of it in water has no strong, clear peak between 0.5 and 5 eV, but rises to 23 μm² per μm³ by 5 eV. The sphere's plasmon needs ε₁ near −3.5 and a small ε₂.", "From 4.99 eV to 5.10 eV, ε₁ is negative for one polarisation and positive for another, and that is the widest of several such stretches. But to count as hyperbolic it has to be larger in size than ε₂ in both, and no such range is 0.05 eV wide. Within that stretch it comes nearest at 5.03 eV, where ε is 0.98 + 24i along a, −1.0 + 24i along b and 0.68 + 21i along c."]}, "run_times": {"this_property": ["r²SCAN single point with independent-particle optics (16 atoms, 252 k-points, 126-point k-mesh for the optics, 269 bands, k·p interpolation between the k-points): 1.7 min on 16 vCPUs (AMD EPYC)."]}}